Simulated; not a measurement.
{"formula": "SrV3O8", "space_group": "C2/m", "property": "relaxed structure and formation energy", "method": {"name": "r²SCAN+U (U = 1 eV on V)", "program": "dft", "known_error": "On oxides and halides with a U in our tests, it missed measured formation enthalpies by 0.03 eV per atom and volumes by 1% on average. Its competing phases and elements may have used any of our builds. Put on one zero, their energies agreed within 0.13 meV per atom in nine of ten, but about one magnetic run in fifty ended in another state."}, "notes": ["The hull is built from a list of measured and predicted phases of these elements, in the same method. Most of those were relaxed by a learned potential and then loosely by DFT, which in a few left the potential's cell as it was.", "The energies of the metals with a U, and of O₂, F₂ and Cl₂, each have a shift that is fitted to measured formation enthalpies.", "A label such as V1 counts that element's sites, in the structure's order.", "The formation energy is relative to fcc Sr (ferromagnetic in r²SCAN, unlike the real metal; the moments lower that metal by about 8 meV per Sr atom), V's fitted energy and O₂'s fitted energy.", "In our tests on six oxides and oxyhalides of Ti or V with one d electron, the gap in r²SCAN with a U was 0.1 to 0.7 eV too narrow in three, but about 0.8 too wide in the three whose measured gaps are only 0.1 to 0.2 eV.", "r²SCAN+U can choose the wrong magnetic order, or give one to a crystal that really has none.", "A U can give moments to a compound with one d electron that really has none, as it does the metal SrVO₃, and VO₂, whose ions really pair."], "caution": "Some of these results are doubtful; see the notes after them.", "structure": {"cell": {"a": 8.429, "b": 5.587, "c": 7.197, "beta": 93.03}, "sites": [["Sr", "2a", 0, 0, 0], ["V", "2c", 0, 0, 0.5], ["V", "4i", 0.3689, 0, 0.7169], ["O", "4i", 0.2158, 0, 0.5473], ["O", "4i", 0.3, 0, 0.927], ["O", "8j", -0.0198, 0.2412, 0.697]], "relaxed_in": "r²SCAN+U (U = 1 eV on V)", "before_relaxation": {"source": "a calculated one from the Open Quantum Materials Database", "space_group": "C2/m", "cell": {"a": 8.106, "b": 5.468, "c": 7.181, "beta": 94.49}, "sites": [["Sr", "2a", 0, 0, 0], ["V", "2c", 0, 0, 0.5], ["V", "4i", 0.3809, 0, 0.7161], ["O", "4i", 0.2365, 0, 0.5303], ["O", "4i", 0.308, 0, 0.9286], ["O", "8j", 0.0032, 0.2352, 0.6995]]}}, "values": {"formation_energy_eV_per_atom": -2.633, "energy_above_hull_meV_per_atom": 10, "band_gap_eV": 0.95, "gap_is_direct": false, "least_direct_gap_eV": 1.07, "density_g_per_cm3": 3.62, "volume_Å3_per_atom": 14.1, "magnetic_order": "ferromagnetic", "kind_of_order_is_decided_in_this_method": false, "net_moment_μB_per_formula_unit": 1.0, "dimensions_of_bonding": 3, "is_polar": false, "nearest_neighbours_Å": {"V–O": 1.65, "Sr–O": 2.56}, "neighbours": {"Sr": "10 O (4 at 2.56, 2 at 2.61 and 4 at 3.29 Å) [2 more O at 3.81 Å]", "V1": "6 O (2 at 1.83 and 4 at 1.97 Å) [VO₆ octahedron, angles 86 to 94°]", "V2": "4 O (1 at 1.65 and 3 at 1.73 Å) [VO₄ tetrahedron]", "O1": "2 V at 1.73 and 1.83 Å (146° apart)", "O2": "1 V at 1.65 Å and 3 Sr (1 at 2.61 and 2 at 3.29 Å)", "O3": "2 V at 1.73 and 1.97 Å (134° apart) and 1 Sr at 2.56 Å"}, "shortest_distances_of_other_pairs_Å": {"V–V": 3.41, "Sr–V": 3.6}, "lowest_mixture_of_other_formulas": [{"formula": "SrV4O10", "space_group": "P-1", "share_of_atoms": 0.625, "formation_energy_eV_per_atom": -2.612, "structure_is_from": "the Materials Project"}, {"formula": "SrV2O6", "space_group": "Pnma", "share_of_atoms": 0.375, "formation_energy_eV_per_atom": -2.695, "structure_is_from": "the Materials Project"}], "energy_above_that_mixture_meV_per_atom": 10}, "notes_on_the_results": {"notes": ["DFT reaches this structure both by itself and after a learned potential has taken the relaxation's first steps. No distortion of lower symmetry was looked for, except any that an order of spins or orbitals brings, so the crystal may be unstable against one.", "Another state ties with parallel spins, which are shown by convention.", "The lowest orders that were compared lie within 1 meV per magnetic atom of each other, so in this method the crystal would order only below about 10 K, if at all, unless other pairs of spins couple more strongly.", "Through its 10 O, Sr shares edges with 6 Sr and 6 V, and corners with 2 V. Through its 6 O, V1 shares edges with 2 Sr, and corners with 6 V (V–O–V 134 to 146°). Through its 4 O, V2 shares edges with 2 Sr, and corners with 1 Sr and 3 V (V–O–V 134 to 146°).", "Another structure of this formula, one built by analogy with a form of BaV₃O₈, in space group P2_1/m, lies 7 meV per atom above the crystal.", "The magnetic order is undecided, since the lowest states are too close to rank with confidence.", "The gap depends on the order: in r²SCAN+U and on the same k-points, another state, with opposed spins and no net moment, has a gap that is 0.17 eV wider.", "Occupations of the d shells' natural orbitals, out of 1 for each spin, with U = 1 eV on V: V1, majority 0.97, 0.36, 0.28, 0.22, 0.21 and minority 0.32, 0.27, 0.18, 0.17, 0.11; V2, majority 0.36, 0.35, 0.34, 0.30, 0.28 and minority 0.36, 0.34 × 2, 0.29, 0.28.", "The electrons with a U may settle in several states, and this is the lowest that a search found in this cell.", "The band gap is indirect, from a point near k = (1, 0.27, −0.5) to Γ. Both edges of the gap belong to the majority spin. The least direct gap within one spin lies at the zone-boundary point k = (0, 0, 0.5). Here k is in the reciprocal axes of the conventional cell."]}, "run_times": {"relaxation_and_ground_state": ["The learned potential PET-OMat, first guess at the structure, which DFT may not use (12 atoms): 8 s on 4 vCPUs (AMD EPYC).", "r²SCAN+U single point, 14 runs (12 atoms): from 8 s (120 k-points, light settings) to 32 s (48 k-points, spin-polarised) on 4 vCPUs, summing to 3.6 min.", "r²SCAN+U single point, 6 runs (spin-polarised): from 7 s (24 atoms, 60 k-points, light settings) to 14 s (24 atoms, 64 k-points, light settings) on 16 vCPUs (AMD EPYC), summing to 61 s.", "r²SCAN+U single point (24 atoms, 120 k-points, spin-polarised): 3 s on one H100 GPU.", "r²SCAN+U search for the lowest filling of the orbitals, 3 runs (12 atoms, 18 k-points, spin-polarised, light settings): 8 to 27 s each on 4 vCPUs, summing to 61 s.", "r²SCAN+U relaxation, 3 runs (12 atoms, spin-polarised): from 10 s (64 k-points, 2 steps) to 39 s (100 k-points, 8 steps) on 4 vCPUs, summing to 63 s.", "r²SCAN+U single point with band energies (12 atoms, 240 k-points, bands at 233 k-points, spin-polarised): 14 s on 16 vCPUs (AMD EPYC).", "r²SCAN+U single point with band energies (12 atoms, 240 k-points, bands at 18 k-points, spin-polarised): 22 s on 4 vCPUs (Intel Xeon Platinum 8488C).", "Together these used 45 vCPU-minutes and 3 s of an H100."]}}